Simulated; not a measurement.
{"formula": "Cs2HgWCl6", "space_group": "R-3m", "property": "effective masses", "method": {"name": "r²SCAN+U+rVV10 without spin–orbit coupling or phonons, as the bare bands' conductivity masses, averaged over each edge's carriers at 300 K", "program": "The DFT code and BoltzTraP2 26.3.1"}, "notes": ["A carrier's mass is the harmonic mean over directions.", "The distance to the next band is the least at one k-point, among the states within 0.1 eV of the edge.", "The masses are averaged over magnetic domains.", "Spin–orbit coupling on its heavy atoms can change the masses markedly.", "The moments are held in their order, which a real crystal may have lost at 300 K. Another order, even of nearly the same energy, can halve or double a heavy mass.", "Values are capped at 50 mₑ. A heavier mass is only rough, and the interpolation's noise can make it far too light.", "These masses can depend strongly on the U, and with the same U two codes differed by a quarter in one of our tests. Real carriers in such a crystal may hop as small polarons, which are left out.", "The remaining notes are on the crystal's structure and ground state.", "The magnetic orders were compared without spin–orbit coupling, which is strong on W, and can change which is lowest.", "r²SCAN+U+rVV10 can choose the wrong magnetic order, or give one to a crystal that really has none.", "With a U, an order of the d orbitals can distort a crystal far more than it really does."], "caution": "Some of these results are doubtful; see the notes after them.", "structure": {"cell": {"a": 7.181, "c": 24.201}, "sites": [["Cs", "6c", 0, 0, 0.2292], ["Hg", "3a", 0, 0, 0], ["W", "3b", 0, 0, 0.5], ["Cl", "18h", 0.1577, 0.8423, 0.5572]], "relaxed_in": "r²SCAN+U+rVV10 (U = 3 eV on W)", "starting_structure": "a calculated one from the Alexandria database"}, "values": {"electron_mass_mₑ": 40, "electron_masses_by_direction_mₑ": {"in the ab plane": 28, "along c": "over 50"}, "electron_density_of_states_mass_mₑ": 11, "effective_density_of_conduction_states_at_300_K_per_cm3": 9.7e+20, "distance_to_the_next_conduction_band_of_its_spin_eV": 0.91, "hole_mass_mₑ": 0.84, "hole_masses_by_direction_mₑ": {"in the ab plane": 1.3, "along c": 0.49}, "hole_density_of_states_mass_mₑ": 0.87, "effective_density_of_valence_states_at_300_K_per_cm3": 2e+19, "distance_to_the_next_valence_band_of_its_spin_eV": 0.16}, "ground_state": {"method": "r²SCAN+U+rVV10", "program": "dft", "energy_above_hull_meV_per_atom": 110, "magnetic_order": "antiferromagnetic"}, "notes_on_the_results": {"notes": ["Electrons: 27.5 mₑ in the ab plane and 320 along c, with a harmonic mean of 39.5. Their density-of-states mass, with all bands and valleys, is 11.4 mₑ. At the edge's own wavevector, the next band of its spin lies 0.94 eV higher. Among the states within 0.1 eV of the edge, that vertical distance falls to about 0.91 eV.", "HSE06 puts a band edge in another valley, so the masses may differ from these.", "The magnetic cell is twice as large as the crystal's primitive cell. That folds the bands, so the next band can be the same one, brought from another wavevector.", "The remaining notes are on the crystal's structure and ground state.", "The crystal's relaxation began in space group Fm-3m with 10 atoms in the primitive cell, and didn't keep that symmetry.", "The spins lie 7.2 Å or more apart and hardly couple, so they would be paramagnetic at all but the lowest temperatures.", "The gap in r²SCAN+U+rVV10 may be too narrow, but a U on Mo or W can also open a gap in a crystal that is really a metal."], "on_the_method": {"known_error": "We have no test on magnets or on bands as narrow as its electrons', whose masses depend strongly on the functional and the U, and whose real carriers often hop as small polarons."}}, "run_times": {"this_property": ["r²SCAN+U+rVV10 single point with band energies, 6 runs (20 atoms, 64 k-points, spin-polarised): from 26 s (bands at 5 k-points) to 3.4 min (bands at 320 k-points) on 16 vCPUs (Intel Xeon), summing to 10 min.", "BoltzTraP2, band interpolation and Boltzmann transport (20 atoms, 10 bands, 349 irreducible k-points): 12 s on 4 vCPUs (AMD EPYC).", "Together these used 2.7 vCPU-hours."]}}